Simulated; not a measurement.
{"formula": "SrAgRu2O8", "space_group": "C2/m", "property": "phonon spectrum", "method": {"name": "harmonic phonons by finite displacements in r²SCAN", "program": "Our DFT code for the forces and phonopy 4.13 for the dynamical matrices, with our own scripts for the force constants, their interpolation and the sums", "known_error": "In our tests of r²SCAN, 11 of 136 crystals with a measured structure had an imaginary mode, and in 7 crystals whose lowest mode was at 20i to 73i cm⁻¹, VASP's lay within 9 cm⁻¹ of it. Those tests had phonopy's usual interpolation, and not this one, which hasn't been tested against measurement. It's least sure for the softest sound waves, which it can make too stiff or too soft, above all in layers, chains or molecules."}, "notes": ["The force constants are from frozen waves at 6 distinct wavevectors, on a superlattice that is at least 10 Å across.", "The electrons are smeared by 0.15 eV, which weakens any anomaly that comes from the Fermi surface.", "The zone's boundary is listed only where a wave doubles the cell.", "The k-points can move a metal's low modes far: in our tests a denser mesh raised one by half in one metal, and made a large imaginary one real in another.", "The spectrum is that of this magnetic state, and weak moments that the real metal lacks could hide an instability.", "A negative frequency is an imaginary one.", "Wavevectors q are in the reciprocal axes of the conventional cell.", "The remaining notes are on the crystal's structure and ground state.", "Without a U, r²SCAN can turn an insulating oxide or halide with moments into a metal.", "r²SCAN can give a metal moments that are too large, or that the real one lacks, and can choose the wrong order."], "caution": "Some of these results are doubtful; see the notes after them.", "values": {"has_imaginary_modes": true, "most_imaginary_frequency_cm-1": -71, "most_imaginary_at": "q = (0, 0, 1/2)", "highest_frequency_cm-1": 860, "optical_frequencies_at_gamma_cm-1": [-65, 49, 64, 77, 80, 92, 93, 111, 127, 137, 155, 155, 172, 210, 228, 228, 236, 242, 247, 262, 286, 292, 296, 307, 317, 746, 765, 779, 780, 787, 828, 829, 855], "frequencies_at_zone_boundary_cm-1": {"q = (0, 0, 1/2)": [-71, 24, 35, 43, 43, 51, 58, 65, 104, 109, 120, 131, 131, 132, 157, 174, 216, 221, 234, 238, 242, 251, 255, 286, 291, 295, 307, 321, 761, 762, 781, 782, 782, 817, 830, 860], "q = (1, 0, 1/2)": [-40, 44, 48, 59, 67, 72, 81, 83, 91, 92, 102, 132, 133, 135, 149, 159, 185, 197, 219, 238, 242, 257, 262, 280, 296, 307, 317, 335, 739, 750, 766, 787, 808, 813, 826, 849], "q = (1, 0, 0)": [-37, -17, 50, 53, 58, 79, 84, 92, 96, 102, 113, 122, 126, 138, 149, 157, 176, 208, 213, 234, 249, 254, 272, 277, 297, 300, 322, 330, 742, 746, 768, 785, 807, 817, 823, 848], "q = (1/2, 1/2, 0)": [-30, 26, 48, 57, 72, 74, 75, 86, 96, 98, 111, 126, 142, 154, 158, 181, 188, 207, 223, 236, 239, 245, 252, 277, 286, 306, 322, 323, 726, 747, 785, 791, 803, 821, 834, 838], "q = (1/2, 1/2, 1/2)": [-27, 36, 50, 57, 62, 71, 74, 86, 98, 101, 117, 129, 142, 152, 160, 172, 182, 220, 223, 235, 237, 247, 255, 277, 296, 304, 308, 327, 731, 739, 780, 793, 799, 825, 832, 845]}, "dispersion_cm-1": {"(ζ, 0, 0)": {"ζ = 0": [-65, 0, 0, 0, 49, 64, 77, 80, 92, 93, 111, 127, 137, 155, 155, 172, 210, 228, 228, 236, 242, 247, 262, 286, 292, 296, 307, 317, 746, 765, 779, 780, 787, 828, 829, 855], "ζ = 1/2*": [-48, 15, 24, 33, 56, 72, 82, 89, 93, 95, 110, 126, 130, 144, 150, 175, 193, 210, 219, 245, 249, 252, 255, 285, 292, 295, 316, 327, 740, 767, 772, 782, 794, 819, 837, 842], "ζ = 1": [-37, -17, 50, 53, 58, 79, 84, 92, 96, 102, 113, 122, 126, 138, 149, 157, 176, 208, 213, 234, 249, 254, 272, 277, 297, 300, 322, 330, 742, 746, 768, 785, 807, 817, 823, 848]}, "(0, ζ, 0)": {"ζ = 0": [-65, 0, 0, 0, 49, 64, 77, 80, 92, 93, 111, 127, 137, 155, 155, 172, 210, 228, 228, 236, 242, 247, 262, 286, 292, 296, 307, 317, 746, 765, 779, 780, 787, 828, 829, 855], "ζ = 1/2*": [-21, 38, 47, 65, 68, 71, 81, 87, 88, 96, 99, 131, 142, 156, 161, 181, 190, 204, 226, 229, 232, 246, 266, 278, 284, 312, 314, 322, 726, 747, 781, 795, 805, 824, 834, 836], "ζ = 1": [-37, -17, 50, 53, 58, 79, 84, 92, 96, 102, 113, 122, 126, 138, 149, 157, 176, 208, 213, 234, 249, 254, 272, 277, 297, 300, 322, 330, 742, 746, 768, 785, 807, 817, 823, 848]}, "(0, 0, ζ)": {"ζ = 0": [-65, 0, 0, 0, 49, 64, 77, 80, 92, 93, 111, 127, 137, 155, 155, 172, 210, 228, 228, 236, 242, 247, 262, 286, 292, 296, 307, 317, 746, 765, 779, 780, 787, 828, 829, 855], "ζ = 1/4*": [-68, 21, 21, 34, 35, 64, 64, 74, 95, 106, 112, 126, 138, 147, 152, 174, 212, 224, 232, 236, 245, 246, 259, 286, 291, 296, 307, 319, 753, 763, 779, 780, 786, 822, 829, 858], "ζ = 1/2": [-71, 24, 35, 43, 43, 51, 58, 65, 104, 109, 120, 131, 131, 132, 157, 174, 216, 221, 234, 238, 242, 251, 255, 286, 291, 295, 307, 321, 761, 762, 781, 782, 782, 817, 830, 860]}}, "density_of_states": {"bin_width_cm-1": 50, "percent_of_modes": [7, 17, 12, 9, 13, 10, 8, 0, 0, 0, 0, 0, 0, 0, 4, 8, 9, 0], "percent_imaginary": 2.8}, "mean_frequency_cm-1": null, "zero_point_energy_meV_per_atom": null, "vibrational_entropy_J_per_K_mol_atoms": null, "isochoric_heat_capacity_J_per_K_mol_atoms": null}, "structure": {"cell": {"a": 8.537, "b": 6.08, "c": 7.619, "beta": 93.55}, "sites": [["Ag", "2a", 0, 0, 0], ["Sr", "2c", 0, 0, 0.5], ["Ru", "4i", 0.3823, 0, 0.2357], ["O", "4i", 0.2587, 0, 0.0457], ["O", "4i", 0.2841, 0, 0.4315], ["O", "8j", 0.0068, 0.2552, 0.7625]], "relaxed_in": "r²SCAN", "starting_structure": "a calculated one from the Alexandria database"}, "ground_state": {"method": "r²SCAN", "program": "our DFT code", "energy_above_hull_meV_per_atom": 103, "magnetic_order": "ferromagnetic"}, "notes_on_the_results": {"notes": ["For the interpolation, each force constant is shared among its pair's periodic images, with weights that fall as the seventh power of their distance, and the shares are then adjusted to meet Born and Huang's conditions of rotational invariance and zero stress. That leaves the modes at the superlattice's own wavevectors as they were calculated.", "The imaginary modes weren't calculated again with more k-points, although too few can make one where the bands are steep.", "There are imaginary modes at 6 of the 6 wavevectors that were calculated. The lowest calculated mode is 71i cm⁻¹ at q = (0, 0, 1/2). It has 69% of its kinetic energy on O and 28% on Sr. O moves furthest. So in r²SCAN the crystal would distort at 0 K, but that functional can invent such a mode in a magnetic metal. In our test it gave a stable ferromagnet (hcp Co) a mode of about 250i cm⁻¹ in two codes, where PBEsol has a real one at 266 cm⁻¹.", "The sums over the modes don't count as values, since they need every mode to be real. With every imaginary mode, which is 2.8% of all, taken as a real one of the same size, the sums over the zone give a mean frequency of 304 cm⁻¹, a zero-point energy of 56.6 meV per atom, and at 298 K an entropy of 29.5 and a heat capacity of 20.0 J/(K·mol of atoms). The lowest gap in the spectrum runs from 335 to 726 cm⁻¹.", "It's calculated as a metal, without LO–TO splitting, so if the real crystal has a gap, the top of each band of modes may be too low.", "The forces are those of its calculated ferromagnetic order at 0 K.", "The dispersion's lines are in the reciprocal axes of the conventional cell, and run from Γ up to the wave that doubles the primitive cell. A point with * is interpolated, which is least sure for the lowest branches, and can make a real mode imaginary, or an imaginary one real.", "The remaining notes are on the crystal's structure and ground state.", "The ground state leaves out spin–orbit coupling, which is strong on Ru, and can change or remove the moments, and with them the order and any gap."]}, "run_times": {"this_property": ["Our DFT code, r²SCAN single point, 101 runs (spin-polarised): from 13 s (12 atoms, 384 k-points) to 2.6 min (24 atoms, 192 k-points) on 16 vCPUs, summing to 2.3 h.", "phonopy, phonon spectrum and thermal properties from given force constants (12 atoms): 2 s on 4 vCPUs (AMD EPYC).", "phonopy, phonon spectrum and thermal properties from given force constants (12 atoms): 3 s on 1 vCPU (Intel Xeon).", "phonopy, phonon density of states from given force constants (12 atoms): 1 s on 1 vCPU (Intel Xeon).", "phonopy, phonon dispersion from given force constants (12 atoms): 1 s on 1 vCPU (Intel Xeon).", "Together these used 37 vCPU-hours."]}}